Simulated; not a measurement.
{"formula": "Zn8TeSe7", "space_group": "F-43m", "property": "point defect", "of": {"defect": "Zn vacancy", "site": ["Zn", "16e", 0.6247, 0.6247, 0.6247]}, "method": {"name": "HSE06 supercell at one k-point, with the atoms relaxed from where r²SCAN left them after a search in PBEsol, and corrected for its size, with r²SCAN's changes of energy in a larger supercell of 128 atoms", "program": "VASP 6.6.1, with our DFT code for the band gap and the permittivities, and pydefect 0.10.1 for the correction", "known_error": "This sort of defect wasn't checked systematically, but donors' levels deeper than 0.1 eV were 0.3 eV from measured ones on average, and anion vacancies' 0.5 eV; it binds localised holes less deeply than our study in r²SCAN, by up to 2 eV in the widest gaps; those tests had no larger supercell and no relaxation in the hybrid."}, "notes": ["The remaining notes are on the crystal's structure and ground state.", "The gap in r²SCAN is typically 20 to 30% too narrow, by our tests.", "With spin–orbit coupling a gap in r²SCAN is usually too narrow, so it needn't be nearer the real one than the gap without."], "caution": "Some of these results are doubtful; see the notes after them.", "structure": {"cell": {"a": 11.449}, "sites": [["Zn", "16e", 0.1299, 0.1299, 0.1299], ["Zn", "16e", 0.6247, 0.6247, 0.6247], ["Te", "4a", 0, 0, 0], ["Se", "4b", 0.5, 0.5, 0.5], ["Se", "24g", 0.5005, 0.25, 0.25]], "relaxed_in": "r²SCAN", "starting_structure": "an ordered model of a disordered alloy, made by putting other elements into a structure from the Materials Project or the Crystallography Open Database and relaxing it with the learned potential PET-OMat"}, "values": {"host_band_gap_eV": 2.07, "stable_charges": null, "transition_levels": [{"charges": "+2/0", "above_valence_band_eV": null, "below_conduction_band_eV": null}, {"charges": "0/-2", "above_valence_band_eV": null, "below_conduction_band_eV": null}]}, "ground_state": {"method": "r²SCAN", "program": "our DFT code", "energy_above_hull_meV_per_atom": 13, "magnetic_order": "none"}, "notes_on_the_results": {"notes": ["Charges from +2 to −2 were calculated, in a supercell of 64 atoms whose images lie 11.4 Å apart. There, at one mean-value k-point, away from Γ, VASP relaxed 56 defect structures with PBEsol, and then, with r²SCAN, the best at each charge that the defect held. A relaxation stops, often at its first step in the second functional, once it is predicted to gain under 4 meV more in the first or 8 meV in the second, and that gain is counted. One that runs out of steps may have up to 50 meV left. The size correction (after Kumagai and Oba) uses a static permittivity of 9.7. Each of two sites of Zn had its own search through the charges. The numbers here are for the site Zn2, on which the defect costs least in r²SCAN, to within 0.1 eV, in mid-gap.", "VASP then relaxed the perfect cell and five of the defect's structures in HSE06, on the same lattice. The perfect cell's atoms moved by up to 0.02 Å, which gained 0.01 eV, and the defect's structures were given the same moves beforehand. The valence-band top is the perfect cell's highest level, moved by r²SCAN's step from its k-point to the true top. The gap of 2.07 eV is HSE06's by our DFT code on r²SCAN's structure, less the 0.05 eV by which relaxing narrowed it at the cell's k-point. These values leave out spin–orbit coupling, which narrows the ground state's gap by 0.16 eV.", "With r²SCAN, VASP also relaxed the states that are stable or nearly so in a larger supercell, of 128 atoms whose images lie 16.2 Å apart, and corrected them likewise. That changed their energies by +0.20 eV at +2, +0.22 eV at +1, 0.00 eV at 0, +0.03 eV at −1 and 0.00 eV at −2. HSE06 wasn't run in that cell, and its energies at those charges are given the same changes.", "As the Fermi level rises through the gap, the defect's charge seems to go from +2 to 0, then −2. (+2/0) isn't settled, and came out 0.14 eV above the valence-band top and 1.94 eV below the conduction-band bottom. It takes more than one electron at once (negative U), and there the charge +1 lies 0.88 eV higher. (0/−2) isn't settled: at a charge of −1, the study in r²SCAN, with self-interaction taken out, traps its hole, and the hybrid binds it less than that study does, and by under 0.6 eV if at all, starting from a structure from that study. Whatever that state's energy, the charges 0 and −2 cross 0.42 eV above the valence-band top and 1.66 eV below the conduction-band bottom. The charge of 0 may not be stable at all, since the state at a charge of −1 may lie lower.", "Counting from the valence-band top, the study from r²SCAN's energies, in HSE06's gap of 2.12 eV on r²SCAN's structure, has (+2/0) not settled; (0/−1) not settled; (−1/−2) at 0.66 eV. That study's energy at a charge of −1 isn't plain r²SCAN's, whose self-interaction tends to spread a carrier. The trapped hole's energy is taken from its orbital, as calculated in the same structure without that carrier. Not all of that study's levels are settled.", "At a charge of −2, its 4 nearest Se (at first 2.47 Å away) move about 0.1 Å inwards. At a charge of 0, one Se atom nearby moves 1.0 Å towards the site, and then has 1 Se at 2.39 Å and 2 Zn at 2.51 Å, while one other Se atom moves 0.7 Å. At a charge of +2, one Se atom nearby moves 3.1 Å, into the empty site, and then has 3 Se at 2.55 Å.", "The defect's own relaxation in HSE06 gained 0.03 eV at +2, 0.05 eV at +1, 0.05 eV at 0 and 0.02 eV at −2. With self-interaction taken out, the study in r²SCAN traps a hole 0.66 eV from the valence-band top, at a charge of −1. Methods can differ by half an eV or more on such a carrier, even on one structure.", "At a charge of 0 or above, the vacancy's holes can bond the anions around it in many ways. So further starting structures brought those anions together, or moved one towards the empty site. The most promising new structures, if any, were also relaxed in r²SCAN, and count where it finds them clearly lower. A still lower one isn't ruled out. That near the valence-band top, and at so high a charge, (+2/0) may not lie in the gap at all, given the error of the correction for the cell's size.", "The levels on the other site are only for information, and are from r²SCAN's energies in the first supercell, counted from HSE06's valence-band top. On Zn1 it costs 0.06 eV less in mid-gap, and has (0/−1) not settled; (−1/−2) at 1.12 eV. So a lower state on another site may have been missed.", "These further numbers aren't settled. A state at a charge of −1 isn't counted, since a carrier is bound less than in r²SCAN with its self-interaction taken out. If it is counted, then by HSE06's own states, at +2, +1, 0, −1 and −2, the metastable (−1/−2) lies 0.35 eV above the valence-band top. The energy of so spread a hole depends on the cell. At its one k-point, the perfect crystal's highest filled level lies 0.13 eV below the valence-band top, and the hole gains up to 0.09 eV by exchange with itself.", "At a charge of +2 it has in effect become Se on Zn's site beside a vacancy of Se. No barrier to that change was calculated, so a plain vacancy may persist, with other levels. Only the nearest neighbours are listed, so longer bonds may be left out. An element's sites are numbered in the order in which the structure lists them."]}, "run_times": {"this_property": ["Our DFT code, r²SCAN single point (16 atoms, 3×3×3 k-mesh): 9 s on 4 vCPUs (Intel Xeon 6975P-C).", "Our DFT code, HSE06 single point with band energies (16 atoms, 3×3×3 k-mesh, bands at 1 k-point): 46 s on 16 vCPUs (AMD EPYC).", "Our DFT code, r²SCAN single point with band energies (16 atoms, 4×4×4 k-mesh, bands at 4 k-points): 11 s on 4 vCPUs (AMD EPYC).", "Our DFT code, r²SCAN DFPT Γ-point phonons, permittivity and Born charges with their ground state (16 atoms, 4×4×4 k-mesh, further k-points of its own for the field's response): 81 s on 16 vCPUs (AMD EPYC).", "pydefect, finite-size charge corrections, 67 runs: 2 to 5 s each on 4 vCPUs, summing to 2.5 min.", "Its runs, timed or not, include those on the perfect crystal, and the semilocal search for the defect's structures."]}}